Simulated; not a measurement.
{"formula": "Ta4ZnB", "space_group": "P4/mcc", "property": "plasma frequency and Fermi velocity", "method": {"name": "r²SCAN", "program": "The DFT code and BoltzTraP2 26.3.1", "known_error": "In our tests on 28 metals, its plasma frequencies missed the measured ones by 13% in the median and were mostly too high, most of all in the magnets Fe and FeSn, at 1.7 and 2.6 times the measured."}, "notes": ["BoltzTraP2 interpolated the bands from 1840 irreducible k-points. The sums over the Fermi surface are at 300 K, without spin–orbit coupling. The plasma frequency is Drude's, unscreened. All electrons are taken to have one mean free path λ, which isn't calculated. Correlations that make electrons heavier are left out."], "structure": {"cell": {"a": 6.029, "c": 4.967}, "sites": [["Ta", "8m", 0.1816, 0.3613, 0], ["Zn", "2a", 0, 0, 0.25], ["B", "2c", 0.5, 0.5, 0.25]], "relaxed_in": "r²SCAN", "starting_structure": "a calculated one from the Alexandria database"}, "values": {"plasma_frequency_eV": 3.38, "rms_fermi_velocity_1e5_m_per_s": 3.73, "resistivity_times_mean_free_path_1e-16_ohm_m2": 17.4, "lowest_plasma_frequency_eV": 2.67, "highest_plasma_frequency_eV": 4.47, "resistivity_times_mean_free_path_along_best_axis_1e-16_ohm_m2": 10.9, "resistivity_times_mean_free_path_along_worst_axis_1e-16_ohm_m2": 25.0}, "ground_state": {"method": "r²SCAN", "program": "dft", "energy_above_hull_meV_per_atom": 10, "magnetic_order": "none"}, "notes_on_the_results": {"notes": ["The plasma frequency is 2.67 eV in the ab plane and 4.47 along c, with a root mean square of 3.38. On their own k-mesh, these sums have 0.47 states per eV and atom at the Fermi level.", "The resistivity times λ is 25.0 × 10⁻¹⁶ Ω m² in the ab plane and 10.9 along c, with a harmonic mean of 17.4."]}, "run_times": {"this_property": ["r²SCAN single point with band energies (12 atoms, 250 k-points, bands at 54 k-points): 18 s on 4 vCPUs (AMD EPYC).", "r²SCAN single point with band energies, 9 runs (12 atoms, 250 k-points): from 9 s (bands at 120 k-points) to 31 s (bands at 920 k-points) on 16 vCPUs (AMD EPYC), summing to 2.7 min.", "BoltzTraP2, band interpolation and Boltzmann transport, 5 runs (12 atoms, 6 bands): from 3 s (54 irreducible k-points) to 32 s (1,840 irreducible k-points) on 4 vCPUs, summing to 52 s.", "Together these used 48 vCPU-minutes."]}}